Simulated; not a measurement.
{"formula": "Y2BiO2", "space_group": "I4/mmm", "property": "phonon-limited electrical resistivity", "method": {"name": "An attempt at harmonic phonons and their coupling to the electrons by linear response in PBEsol, with spin–orbit coupling, and then at the Boltzmann equation, whose result our own script scales to the converged plasma energy", "program": "dft"}, "notes": ["The second relaxation has no spin–orbit coupling.", "It's in PBEsol since the DFT code's linear response in r²SCAN doesn't take spin–orbit coupling."], "caution": "Some of these results are doubtful; see the notes after them.", "structure": {"cell": {"a": 3.869, "c": 13.491}, "sites": [["Y", "4e", 0, 0, 0.3314], ["Bi", "2a", 0, 0, 0], ["O", "4d", 0, 0.5, 0.25]], "relaxed_in": "r²SCAN", "starting_structure": "a calculated one from the Materials Project"}, "values": {"resistivity_300K_microohm_cm": null}, "ground_state": {"method": "r²SCAN", "program": "dft", "energy_above_hull_meV_per_atom": 0, "magnetic_order": "none"}, "notes_on_the_results": {"notes": ["No value is given. Its phonons are all real on one set of meshes, but weren't settled on earlier ones, and no wider mesh has confirmed them. There were 4 runs, in which the phonons' mesh, the k-points and the Fermi surface's mesh stood for supercells of the following widths. At 12, 35 and 84 Å, some phonons came out imaginary between the calculated wavevectors, and λ was 0.36. At 13, 27 and 107 Å, some phonons came out imaginary between the calculated wavevectors, and λ was 0.40. At 15, 31 and 92 Å, the softest phonons depended much on their interpolation, and λ was 0.43. At 19, 38 and 115 Å, λ was 0.47. No larger mesh was tried, by our limits on a calculation's memory and time.", "The run's numbers follow all the same. They may be far off.", "The DFT code relaxed the crystal again in PBEsol, where its volume is 2.7% smaller. Linear response gave its harmonic phonons and their coupling to the electrons, with spin–orbit coupling, on a mesh that stands for a supercell 19 Å wide. The electrons' smearing of 0.4 eV, with which the phonons were calculated, can hide a weak charge-density wave. For the sums over the Fermi surface, the phonons and their coupling were interpolated onto a much denser mesh.", "By the Boltzmann equation, phonons give a perfect crystal 44.4 μΩ cm at 300 K, as the inverse of its mean conductivity. It is 29.7 in the plane of a and b, and 2578 along c.", "Carriers, in PBEsol: a plasma energy of 4.11 eV, 0.13 states per eV per atom at the Fermi level, and a root mean square speed of 0.98 × 10⁶ m/s. The plasma energy is a root mean square over directions. It is 5.02 in the plane of a and b, and 0.473 along c.", "Scattering: λ = 0.47, and λ_tr = 0.65 with each collision counted by how much it turns the current. Half of λ_tr comes from phonons under 4.8 meV. The lifetime, by Drude's formula, is 6.53 fs.", "In μΩ cm, the resistivity is 1207 λ_tr over the square of the plasma energy in eV, times 0.99 for how fully 300 K excites the phonons, and times 0.97 for the rest: the current favours the states that scatter least, and the bands change within kT of the Fermi level. With only the temperature and the phonons' excitation changed, as in Ziman's formula, it rises by 0.339% per K at 300 K, and falls to 11 μΩ cm at 77 K, where that formula errs high. Half of the resistivity at 77 K comes from phonons under 4.7 meV.", "The mean free path, weighted by the current, is 6.16 nm. A square wire 8 nm wide along a, the best of three directions at right angles, would have 34.3 μΩ cm, if its walls scatter every electron diffusely. Wires in other directions may differ: in our two tests on cubic metals, they gave up to 7% more in NiAl, and about twice as much in ReO₃.", "By Drude's formula, the resistivity is scaled from the plasma energy on the Fermi surface's mesh to the converged one. The mean free path isn't scaled, and its change with the mesh isn't given. With an eighth of the points on the mesh for the Fermi surface, the resistivity comes out 12% higher, and changes by up to 12% along single directions, and the wire's differs by 10%. That is usually mostly the coarser mesh's own error, and no error bar. The full mesh's density of states is within 3% of the converged one. These numbers are from the run at 19, 38 and 115 Å. At q = (0.5, 0, 0.5) in the reciprocal axes of the cell that is given, where a distortion would double the primitive cell, the phonons are merely interpolated, so an instability there could be missed. Correcting the interpolated phonons on a finer mesh of k-points moves λ by 17%, so it is rougher than usual."], "on_the_method": {"known_error": "In our tests on 16 heavy metals it gave 0.6 to 1.3 times the measured resistivities, and typically 0.85 times. Those runs had passed the checks that this one failed."}}, "run_times": {"this_property": ["PBEsol single point, 2 runs (5 atoms): 5 s (100 k-points) and 8 s (972 k-points) on 4 vCPUs (AMD EPYC).", "PBEsol relaxation (5 atoms, 400 k-points, 6 steps): 11 s on 4 vCPUs (AMD EPYC).", "PBEsol+SOC DFPT electron–phonon coupling with its ground state, Boltzmann resistivity and Eliashberg equations, 4 runs (5 atoms): from 44 min (200 k-points, 25-point q-mesh, 12,800-point fine k- and q-mesh) to 3.5 h (600 k-points, 75-point q-mesh, 16,200-point fine k- and q-mesh) on 60 vCPUs (Intel Xeon), summing to 8.3 h.", "Together these used 498 vCPU-hours."]}}